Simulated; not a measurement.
{"formula": "V2OF5", "space_group": "P1", "property": "effective masses", "method": {"name": "r²SCAN+U without spin–orbit coupling or phonons, as the bare bands' conductivity masses, averaged over each edge's carriers at 300 K", "program": "The DFT code and BoltzTraP2 26.3.1"}, "notes": ["A carrier's mass is the harmonic mean over directions.", "The distance to the next band is the least at one k-point, among the states within 0.1 eV of the edge.", "A density-of-states mass is that of one band with both spins which would hold as many carriers.", "The moments are held in their order, which a real crystal may have lost at 300 K. Another order, even of nearly the same energy, can halve or double a heavy mass.", "Values are capped at 50 mₑ. A heavier mass is only rough, and the interpolation's noise can make it far too light.", "These masses can depend strongly on the U, and with the same U two codes differed by a quarter in one of our tests. Real carriers in such a crystal may hop as small polarons, which are left out.", "Coordinates of k are in the reciprocal axes of the conventional cell.", "The remaining notes are on the crystal's structure and ground state.", "In our tests on five chlorides and bromides, the gap in r²SCAN with a U was up to 1.5 eV too narrow. We have tested no fluoride, whose gap may be several eV too narrow.", "r²SCAN+U can choose the wrong magnetic order, or give one to a crystal that really has none."], "caution": "Some of these results are doubtful; see the notes after them.", "values": {"electron_mass_mₑ": "over 50", "electron_masses_by_direction_mₑ": {"at 10° from a": 23, "at 10° from the normal to the ac plane": "over 50", "along c": "over 50"}, "electron_density_of_states_mass_mₑ": 12, "effective_density_of_conduction_states_at_300_K_per_cm3": 1e+21, "conduction_bottom_at": "zone-boundary point k = (0, 0.5, 0)", "distance_to_the_next_conduction_band_of_its_spin_eV": 0.06, "distance_to_the_conduction_bottom_of_the_other_spin_eV": 0.09, "hole_mass_mₑ": 19, "hole_masses_by_direction_mₑ": {"at 5° from a": 7.4, "at 5° from the normal to the ac plane": "over 50", "along c": "over 50"}, "hole_density_of_states_mass_mₑ": 11, "effective_density_of_valence_states_at_300_K_per_cm3": 9.5e+20, "valence_top_at": "zone-boundary point k = (0.5, 0, −0.5)", "distance_to_the_next_valence_band_of_its_spin_eV": 0.02, "distance_to_the_valence_top_of_the_other_spin_eV": 0.05}, "structure": {"cell": {"a": 5.113, "b": 5.102, "c": 13.264, "alpha": 90.24, "beta": 90.07, "gamma": 119.56}, "sites": [["V", "1a", 0, 0, 0], ["V", "1a", 0.0187, 0.9918, 0.5085], ["V", "1a", 0.3538, 0.6375, 0.3342], ["V", "1a", 0.3721, 0.6688, 0.8416], ["V", "1a", 0.677, 0.3321, 0.1752], ["V", "1a", 0.6971, 0.3009, 0.6671], ["O", "1a", 0.4256, 0.4245, 0.2589], ["O", "1a", 0.7199, 0.9255, 0.9235], ["O", "1a", 0.7671, 0.0848, 0.5935], ["F", "1a", 0.0059, 0.3859, 0.7645], ["F", "1a", 0.0126, 0.6022, 0.2596], ["F", "1a", 0.0785, 0.3235, 0.4235], ["F", "1a", 0.1113, 0.7332, 0.9291], ["F", "1a", 0.2884, 0.9163, 0.4226], ["F", "1a", 0.3107, 0.3373, 0.9261], ["F", "1a", 0.3576, 0.0699, 0.089], ["F", "1a", 0.3587, 0.2679, 0.5893], ["F", "1a", 0.4113, 0.9915, 0.757], ["F", "1a", 0.6124, 0.585, 0.7524], ["F", "1a", 0.6209, 0.0066, 0.2598], ["F", "1a", 0.6838, 0.7205, 0.4272], ["F", "1a", 0.7625, 0.6758, 0.0936], ["F", "1a", 0.9687, 0.2742, 0.0909], ["F", "1a", 0.967, 0.6696, 0.5956]], "relaxed_in": "r²SCAN+U (U = 1 eV on V)", "starting_structure": "a calculated one from the Materials Project"}, "ground_state": {"method": "r²SCAN+U", "program": "dft", "energy_above_hull_meV_per_atom": 0, "magnetic_order": "ferrimagnetic", "kind_of_order_is_decided_in_this_method": false}, "notes_on_the_results": {"notes": ["Electrons, whose edge lies at the zone-boundary point k = (0, 0.5, 0): 23.4 mₑ at 10° from a, 110 at 10° from the normal to the ac plane and 7200 along c, with a harmonic mean of 58. Their density-of-states mass, that of one band with both spins which would hold as many carriers as all their valleys do, is 11.7 mₑ. At the edge's own wavevector, the next band of its spin lies 0.16 eV higher. Among the states within 0.1 eV of the edge, that vertical distance falls to about 0.06 eV. The other spin's edge lies about 0.09 eV higher.", "Holes, whose edge lies at the zone-boundary point k = (0.5, 0, −0.5): 7.36 mₑ at 5° from a, 54 at 5° from the normal to the ac plane and 2500 along c, with a harmonic mean of 19.4. Their density-of-states mass, that of one band with both spins which would hold as many carriers as all their valleys do, is 11.3 mₑ. At the edge's own wavevector, the next band of its spin lies 0.10 eV lower. Among the states within 0.1 eV of the edge, that vertical distance falls to about 0.02 eV. The other spin's edge lies about 0.05 eV lower.", "HSE06 puts the valence top at zone-boundary point k = (0.5, −0.5, 0.5), so the holes' masses may differ from these.", "The gap of these bands, 1.44 eV, is well under HSE06's, 2.90, but HSE06 can overstate the gaps of such compounds, so either may be the nearer.", "The remaining notes are on the crystal's structure and ground state.", "The magnetic order is undecided, since the lowest states are too close to rank with confidence."], "on_the_method": {"known_error": "We have no test on magnets or on bands as narrow as its electrons' and holes', whose masses depend strongly on the functional and the U, and whose real carriers often hop as small polarons."}}, "run_times": {"this_property": ["r²SCAN+U single point with band energies, 4 runs (24 atoms, 160 k-points, spin-polarised): from 84 s (bands at 98 k-points) to 2.9 min (bands at 320 k-points) on 16 vCPUs (AMD EPYC), summing to 9.3 min.", "BoltzTraP2, band interpolation and Boltzmann transport (24 atoms, 14 bands, 361 irreducible k-points): 6 s on 4 vCPUs (AMD EPYC).", "Together these used 2.5 vCPU-hours."]}}